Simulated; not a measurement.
{"material": "amorphous Hf₇₉Si₂₁ oxynitride with 7% N", "nominal_atomic_percent": {"Hf": 26.94, "N": 4.61, "O": 61.29, "Si": 7.16}, "how_its_cells_were_made": "The learned potential PET-MAD-S 1.6 cooled 6 melts of about 98 atoms (starting temperature 4100 to 4400 K) at 90 to 97 K/ps, with its pressure corrected to DFT's, to 45% of their starting temperature, and then to 300 K in a few ps. VASP, in r²SCAN+rVV10 without spin, then relaxed each glass's atoms and volume at 0 K. Springs kept the hot anions from pairing. So fast a quench leaves more disorder than a real glass has, and the composition may really crystallise or unmix.", "cell": "Number 4 of 6. One cell's values scatter about the glass's.", "atoms_in_the_cell": {"Hf": 26, "N": 4, "O": 60, "Si": 7}, "structure": {"method": "A learned potential's quench, last relaxed in r²SCAN+rVV10 by our DFT code.", "cubic_cell_side_angstrom": 10.686, "positions_angstrom": {"Hf": [[0.71, 5.48, 9.48], [3.18, 6.72, 0.7], [9.07, 2.81, 8.26], [3.2, 10.53, 0.88], [8.91, 9.69, 3.69], [6.13, 8.11, 2.51], [9.65, 0.12, 10.61], [2.01, 8.63, 9.13], [7.09, 4.27, 5.82], [3.85, 5.36, 3.64], [1.72, 1.31, 8.21], [0.4, 8.3, 1.55], [8.51, 6.85, 7.72], [9.06, 6.25, 3.29], [5.67, 0.81, 2.81], [2.74, 6.67, 6.61], [7.77, 10.09, 7.56], [5.18, 7.16, 8.5], [0.56, 2.91, 0.32], [6.58, 4.38, 2.34], [9.11, 2.73, 2.8], [4.87, 0.72, 8.83], [9.87, 1.42, 5.7], [3.75, 3.24, 0.42], [8.36, 5.76, 0.09], [3.1, 8.67, 3.54]], "N": [[3.34, 8.61, 0.02], [5.01, 2.66, 9.58], [0.78, 2.24, 6.68], [9.05, 0.86, 7.53]], "O": [[9.6, 9.83, 1.7], [3.55, 8.26, 7.81], [1.29, 10.12, 7.48], [0.04, 5.44, 3.94], [2.25, 1.82, 0.26], [8.19, 5.91, 6.03], [0.35, 3.63, 2.14], [5.47, 3.11, 6.14], [5.87, 9.42, 8.81], [8.56, 2.97, 6.23], [5.52, 0.13, 0.15], [7.56, 9.82, 5.46], [7.07, 9.98, 2.71], [1.74, 3.53, 8.69], [5.02, 1.01, 4.65], [5.29, 8.53, 4.49], [4.4, 7.04, 2.4], [4.22, 1.69, 1.73], [8.02, 4.27, 3.96], [6.64, 7.9, 6.84], [8.88, 1.03, 3.9], [7.97, 10.01, 9.89], [10.57, 2.88, 4.32], [2.37, 9.75, 5.0], [7.14, 6.35, 2.05], [1.66, 6.7, 8.34], [3.05, 0.07, 9.36], [2.04, 4.8, 6.3], [9.65, 6.5, 9.37], [8.64, 4.47, 1.74], [7.73, 2.13, 9.68], [5.65, 4.91, 4.19], [3.22, 6.91, 4.68], [10.45, 10.14, 5.24], [0.52, 9.59, 10.35], [1.23, 7.11, 10.67], [9.84, 4.12, 10.13], [6.4, 8.3, 0.55], [1.95, 7.3, 2.44], [4.35, 6.05, 9.94], [9.12, 8.66, 7.58], [2.39, 4.03, 3.72], [6.95, 2.36, 2.43], [1.85, 9.83, 2.17], [4.5, 4.52, 1.82], [10.1, 8.06, 3.44], [6.73, 4.37, 0.13], [7.63, 7.77, 4.09], [9.61, 6.79, 1.35], [2.05, 4.58, 0.29], [6.03, 0.73, 7.15], [1.06, 7.85, 6.15], [10.4, 4.58, 7.65], [3.66, 1.39, 7.17], [9.78, 1.71, 1.16], [0.01, 1.57, 9.45], [7.14, 6.68, 9.19], [4.63, 5.99, 7.08], [4.47, 9.77, 2.39], [7.29, 4.06, 8.22]], "Si": [[0.8, 4.07, 3.65], [4.99, 1.6, 6.16], [1.1, 3.83, 7.14], [6.66, 8.44, 5.32], [6.59, 3.31, 9.56], [6.45, 9.59, 10.34], [1.09, 9.42, 5.96]]}}, "density": {"method": "The volume that VASP's r²SCAN+rVV10 gave after the learned potential's quench.", "known_error": "It was 4% from the measured density (root mean square) in 45 oxide glasses and dense films.", "g_per_cm3": 7.97}, "thermal_conductivity": {"method": "Calculated by the harmonic theory of Allen and Feldman, in r²SCAN+rVV10 without spin, by our plane-wave PAW DFT code. That relaxed the cell's atoms again at its volume, to 0.003 eV/Å, and found its force constants by perturbation theory, at 500 eV and Γ. They were interpolated to 4×4×4 wavevectors, with the long-ranged forces of the Born charges. A mode's diffusivity sums its couplings to the others by the heat flux, and we gave that sum's delta function a Gaussian's standard deviation of 1.3 meV, which is four spacings of the lower half of the modes. The modes have Bose–Einstein statistics, and the structure is frozen at every temperature. Anharmonicity, the long free paths of sound waves, any electrons' heat and a film's interfaces are left out.", "known_error": "It usually reads low, and it failed its check on films. For about 55 bulk oxide glasses at room temperature, it gave a median 0.8 of the measured value, and 0.65 to 1.1 for eight in ten. About a quarter of those were measured as diffusivities, which we multiplied by our own heat capacities. For 19 oxide and nitride films the median was 0.8 too, but that range was 0.5 to 1.6, and it predicted the changes between one laboratory's films no better than assuming none. In–Zn and In–Ga–Zn oxides read 0.45 to 0.75, and no oxide of Hf or Zr could be checked. Other temperatures are nearly unchecked, and the cold values can be much lower still, as Si₃N₄'s was at 100 K.", "at_300_k_w_per_m_k": 0.75, "along_x_y_and_z_at_300_k_w_per_m_k": [0.729, 0.747, 0.773], "by_temperature_w_per_m_k": {"100 K": 0.38, "150 K": 0.513, "200 K": 0.616, "250 K": 0.693, "300 K": 0.75, "400 K": 0.824, "500 K": 0.866, "600 K": 0.893}}, "dielectric_response": {"method": "Perturbation theory in r²SCAN+rVV10 by our DFT code, on a shifted 2×2×2 mesh, with the ions' part from the harmonic modes at Γ. One soft mode can dominate that part in a cell.", "known_error": "These weren't themselves checked against measurements. In 356 oxide cells both constants were a median 2% above those of a method in VASP, whose static constant erred by about 25% against measured oxides. That one was 1.6 to 1.8 times too high for five of nine films with much La or Zr, and only 0.4 to 0.6 of the four highest measured constants, those of Nb₂O₅, SrTa₂O₆, LaLuO₃ and a bismuth borate.", "electronic_dielectric_constant": 4.03, "static_dielectric_constant": 15.7, "mean_born_charges_e": {"Hf": 4.82, "N": -2.81, "O": -2.31, "Si": 3.5}}, "run_times": ["r²SCAN+rVV10 relaxation, perturbation theory with a field and Allen–Feldman sums in our DFT code (97 atoms): 685 s on 16 vCPUs (AMD EPYC)."]}